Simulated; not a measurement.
{"formula": "La5RuAg2", "space_group": "Pbam", "property": "Mössbauer parameters", "of": {"nucleus": "99Ru"}, "method": {"name": "r²SCAN", "program": "dft", "known_error": "In our tests its isomer shifts missed 11 measured ones by 0.06 mm/s on average, of a range of 1.9."}, "notes": ["The parameters are for atoms at rest. Velocities are for the γ ray of 89.4 keV. The coupling is eQVzz, for the excited level's tabulated quadrupole moment Q of +231 mb (Stone, IAEA, INDC(NDS)-0833, 2021).", "The isomer shift is against Ru metal, from the density at the nucleus by a straight line that is fitted to the measured shifts of 11 sites. Four of those are complex ions, which we calculated in salts of our own choice. We haven't compared this nucleus's calculated couplings with measured ones."], "values": {"sites": {"Ru": {"isomer_shift_mm_per_s": 0.23, "quadrupole_coupling_mm_per_s": 1.35, "Vzz_1e21_V_per_m2": 17.4, "asymmetry": 0.24, "Vzz_axis": "towards a neighbouring La"}}}, "structure": {"cell": {"a": 8.089, "b": 12.004, "c": 4.922}, "sites": [["La", "2a", 0, 0, 0], ["La", "4g", 0.1429, 0.3033, 0], ["La", "4h", 0.1857, 0.5769, 0.5], ["Ru", "2c", 0, 0.5, 0], ["Ag", "4h", 0.0785, 0.8372, 0.5]], "relaxed_in": "r²SCAN", "starting_structure": "a calculated one from the Alexandria database"}, "ground_state": {"method": "r²SCAN", "program": "dft", "energy_above_hull_meV_per_atom": 9, "magnetic_order": "none"}, "notes_on_the_results": {"notes": ["By Löwdin's projections, Ru's d orbitals hold 7.44 electrons, and dxy + dx²−y² − (dxz + dyz)/2 − dz² is +0.08, with z along the axis of Vzz. These counts move charge from anions to cations, so they compare only between sites with like neighbours, and to about 0.03 electron. A positive imbalance makes Vzz more positive, but uneven p orbitals, which aren't counted, often outweigh it."]}, "run_times": {"this_property": ["r²SCAN single point with electric field gradients, 2 runs (16 atoms): 22 s (192 k-points) and 32 s (384 k-points) on 16 vCPUs (AMD EPYC).", "r²SCAN single point (16 atoms, 192 k-points): 35 s on 16 vCPUs (AMD EPYC).", "Together these used 24 vCPU-minutes."]}}